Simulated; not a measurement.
{"formula": "V6O13", "space_group": "C2/m", "property": "the elastic constants, and the bulk, shear and Young's moduli, in a hybrid", "method": {"name": "small strains in a hybrid, starting from the crystal as relaxed in r²SCAN0", "program": "dft", "run_in": "r²SCAN0", "in_general": "The crystal is strained slightly along each independent direction, in the hybrid that relaxed it and its own magnetic order. Each cell's atoms are relaxed on a coarse k-mesh, and r²SCAN's change of stress on a fine one corrects for that, except in a magnetic or correlated insulator, or where a strain nearly closes r²SCAN's gap. The moduli are Hill's means at 0 K. The DFT code relaxes the crystal and each strained cell's atoms, and gives the stresses. Our own scripts combine them and fit the constants.", "caveats": ["Those differ slightly, which adds to the error of any difference between the runs, and can by itself fail a check."]}, "caution": "Some of these results are doubtful; see the notes after them.", "values": {"bulk_modulus_in_GPa": 187, "shear_modulus_in_GPa": 79, "Young's_modulus_in_GPa": 209}, "structure": {"cell": {"a": 11.858, "b": 3.63, "c": 10.112, "beta": 100.92}, "sites": [["V", "4i", 0.0856, 0, 0.6398], ["V", "4i", 0.1474, 0, 0.0041], ["V", "4i", 0.2152, 0, 0.3642], ["O", "2a", 0, 0, 0], ["O", "4i", 0.0584, 0, 0.4057], ["O", "4i", 0.1127, 0, 0.8016], ["O", "4i", 0.1778, 0, 0.2003], ["O", "4i", 0.2457, 0, 0.5894], ["O", "4i", 0.3206, 0, 0.9993], ["O", "4i", 0.382, 0, 0.3846]], "relaxed_in": "r²SCAN0", "starting_structure": "a measured one from the Crystallography Open Database"}, "notes_on_the_results": {"notes": ["The DFT code strained the relaxed crystal in r²SCAN0. Its largest moment is 0.88 μB. Its stresses are corrected for a coarse k-mesh by runs of r²SCAN. r²SCAN has next to no gap there, so a second coarse mesh checks that correction. With unscreened exchange a metal's shear constants may be further off.", "Elastic constants in GPa (atoms relaxed under strains of about 2%, x along a and y in the plane of a and b): C₁₁ = 326, C₁₂ = 145, C₁₃ = 95.8, C₂₂ = 389, C₂₃ = 107, C₃₃ = 296, C₄₄ = 66.0, C₅₅ = 67.3, C₆₆ = 58.9, C₁₅ = 1.7, C₂₅ = −1.3, C₃₅ = 11.3, C₄₆ = 0.8.", "A polycrystal, by Hill's mean: bulk modulus 187 GPa, shear modulus 79.5 GPa, Young's modulus 209 GPa, Poisson's ratio 0.31.", "With 36 k-points on the coarse mesh in place of 24, the bulk and shear moduli are 187 and 79.5 GPa, and single strains' stiffnesses move by up to 1%.", "Held at r²SCAN0's lattice and not its own, and with its atoms relaxed, r²SCAN gives a bulk modulus of 195 GPa and a shear modulus of 75.2 GPa."], "on_the_method": {"caveats": ["The DFT code strained the relaxed crystal in r²SCAN0. Its largest moment is 0.88 μB. Its stresses are corrected for a coarse k-mesh by runs of r²SCAN.", "r²SCAN has next to no gap there, so a second coarse mesh checks that correction. With unscreened exchange a metal's shear constants may be further off.", "With 36 k-points on the coarse mesh in place of 24, the bulk and shear moduli are 187 and 79.5 GPa, and single strains' stiffnesses move by up to 1%."]}}, "run_times": {"this_calculation": ["r²SCAN relaxation in a fixed cell for the elastic constants, 9 runs (19 atoms, 1,350 k-points, spin-polarised): from 9.0 min to 29 min (both of those: 8 steps) on 16 vCPUs, summing to 2.5 h.", "r²SCAN0 relaxation in a fixed cell for the elastic constants, 9 runs (19 atoms, 24 k-points, spin-polarised): from 6.2 min (5 steps) to 18 min (8 steps) on 16 vCPUs, summing to 1.7 h.", "r²SCAN single point for the elastic constants, 17 runs (19 atoms, spin-polarised): from 7 s (24 k-points) to 11 s (36 k-points) on 4 vCPUs (AMD EPYC), summing to 2.3 min.", "r²SCAN single point for the elastic constants, 9 runs (19 atoms, 1,350 k-points, spin-polarised): 97 s to 8.0 min each on 16 vCPUs, summing to 28 min.", "r²SCAN0 single point for the elastic constants, 8 runs (19 atoms, 36 k-points, spin-polarised): 2.2 to 7.0 min each on 16 vCPUs, summing to 31 min.", "Together these used 84 vCPU-hours."]}}